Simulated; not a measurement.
{"formula": "La5ZnGe2", "space_group": "I4/mcm", "property": "Bader charges", "method": {"name": "r²SCAN, with Bader's analysis of the density", "program": "our DFT code", "known_error": "In our tests on over 100 crystals, our DFT code's and VASP's mean charges of an element differed by 0.01 e in the median, and by about 0.3 e at most, in perchlorates, where our DFT code's match a calculation with all the electrons."}, "notes": ["Sites are numbered by element in the order of the structure's list, and are given only where an element's atoms differ by 0.05 e or more.", "A Bader charge is not an oxidation state: in a salt it's usually smaller, and in an alloy it also counts how the atoms share the space.", "Our own script averages the atoms' charges, and gives any maximum of the density on a bond between two like atoms of a non-metal or metalloid to those atoms.", "Electrons between the atoms, as in an electride, count as an atom's unless the density has a maximum there."], "caution": "The crystal's structure or ground state is in some doubt; see the notes after the results.", "values": {"mean_charges_e": {"La": 1.0, "Zn": -1.73, "Ge": -1.63}, "charges_of_unlike_sites_e": {"La1": 1.1, "La2": 0.97}, "mean_basin_volumes_Å3": {"La": 28.1, "Zn": 33.7, "Ge": 30.4}}, "structure": {"cell": {"a": 8.116, "c": 14.261}, "sites": [["La", "4c", 0, 0, 0], ["La", "16l", 0.1774, 0.6774, 0.1466], ["Zn", "4a", 0, 0, 0.25], ["Ge", "8h", 0.3794, 0.8794, 0]], "relaxed_in": "r²SCAN", "starting_structure": "a calculated one from the Alexandria database"}, "ground_state": {"method": "r²SCAN", "program": "our DFT code", "energy_above_hull_meV_per_atom": 70, "magnetic_order": "ferromagnetic", "kind_of_order_is_decided_in_this_method": false}, "notes_on_the_results": {"notes": ["The remaining notes are on the crystal's structure and ground state.", "The magnetic order is undecided, since a rougher run with opposed spins, which are slight within the atomic spheres, ended near or below parallel spins and wasn't followed up. DFT often gives a metal weak moments that the real one lacks, so this one's may not be real."]}, "run_times": {"this_property": ["Our DFT code, r²SCAN single point with Bader charges, 2 runs (16 atoms, 200 k-points, spin-polarised): 58 to 86 s each on 16 vCPUs."]}}